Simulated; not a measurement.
{"material": "Cu₃Au(111) on MoSi-ended Mo₃Si(001) (A15 structure)", "family": "metal films on silicides and a germanide", "design": {"metal": "Cu3Au(111)", "substrate": "Mo3Si(001):MoSi"}, "interface": "Cu₃Au(111) on MoSi-ended Mo₃Si(001) (A15 structure)", "metal_structure": "L1₂", "model": "A clean film on a clean face, at 0 K. It is strained to a common cell with at least six of its atoms to a layer, and never to a smaller one or a multiple of that, even where the two lattices match, so it usually meets the face at many different sites. The work of adhesion is the work to part them, or twice the metal's surface energy if that is less. The contact angle follows from it by the Young–Dupré equation.", "method": "r²SCAN+rVV10 with PAW at 450 eV, in the DFT code. The learned potential PET-MAD searched for the face's reconstruction and the film's placing, and DFT relaxed the lowest that it found, with the ceramic's lower half held and the film's outer layers rigid. There is no dipole correction. Each material's crystal and surface energy, and an insulator's band edges, were calculated once beforehand, and aren't among this design's timed runs.", "check_against_measurements": {"summary": "No measurement of wetting was found for these crystals, so the values are unchecked. On insulating oxides and halides, the same method's changes were 0.73 J/m² off, against 0.84 for predicting none.", "properties": {}}, "warnings": ["This face's ending names its highest atoms, or an ionic crystal's highest cation, which needn't make up its whole outer plane.", "To fit the cell, the film is strained by over 7% in one direction, far more than a thick film would hold. The work to part is that strained film's, while the metal's surface energy, which sets the contact angle and caps the work of adhesion, is the unstrained one.", "The film is perfectly ordered, and none of its elements is let gather at a face. Its contact angle is only formal."], "caution": "Some of these results are doubtful; see the notes after them.", "work_of_adhesion_J_per_m2": 3.26, "work_to_part_J_per_m2": 3.35, "work_to_part_before_sides_relax_J_per_m2": 4.01, "work_to_part_by_PET_MAD_J_per_m2": 3.0, "given_back_as_sides_relax_J_per_m2": {"film": 0.53, "ceramic": 0.13}, "contact_angle_degrees": 0, "metal_surface_energy_J_per_m2": 1.63, "ceramic_surface_energy_mean_of_both_faces_J_per_m2": 3.13, "first_layer_above_highest_ceramic_atom_angstrom": 2.06, "first_layer_to_nearest_ceramic_atom": {"Au–Mo": {"least_angstrom": 2.74, "mean_angstrom": 2.81, "film_atoms": 2, "film_atoms_near_the_least": 2, "near_means_within_angstrom": 0.35}, "Au–Si": {"least_angstrom": 2.6, "mean_angstrom": 3.31, "film_atoms": 2, "film_atoms_near_the_least": 1, "near_means_within_angstrom": 0.35}, "Cu–Mo": {"least_angstrom": 2.57, "mean_angstrom": 2.71, "film_atoms": 6, "film_atoms_near_the_least": 6, "near_means_within_angstrom": 0.35}, "Cu–Si": {"least_angstrom": 2.45, "mean_angstrom": 2.85, "film_atoms": 6, "film_atoms_near_the_least": 4, "near_means_within_angstrom": 0.35}}, "in_the_top_angstrom_of_a_cell_of_the_bare_face": "1 Si and 2 Mo", "area_angstrom2": 47.5, "film_principal_strains": [0.071, -0.0725], "angle_as_laid_between_film_shortest_in_plane_bond_and_face_shortest_repeat_degrees": 0.0, "k_mesh": [5, 3, 1], "crystals": ["Mo₃Si is indexed in Pm-3n, with a = 4.874 Å, as DFT relaxed it. It started from the Crystallography Open Database's entry 1539541, which PET-MAD relaxed first.", "Cu₃Au is indexed in Pm-3m, with a = 3.716 Å, as DFT relaxed it. It started from the Crystallography Open Database's entry 9013496, which PET-MAD relaxed first."], "structure_relaxed_by_PET_MAD": {"cell_angstrom": [[4.874, 0.0, 0.0], [0.0, 9.748, 0.0], [0.0, 0.0, 28.155]], "elements": ["Mo", "Mo", "Mo", "Mo", "Si", "Si", "Mo", "Mo", "Mo", "Mo", "Mo", "Mo", "Si", "Si", "Mo", "Mo", "Mo", "Mo", "Mo", "Mo", "Si", "Si", "Mo", "Mo", "Mo", "Mo", "Mo", "Mo", "Si", "Si", "Mo", "Mo", "Cu", "Cu", "Cu", "Cu", "Cu", "Cu", "Au", "Au", "Cu", "Cu", "Cu", "Cu", "Cu", "Cu", "Au", "Au", "Cu", "Cu", "Cu", "Cu", "Cu", "Cu", "Au", "Au", "Cu", "Cu", "Cu", "Cu", "Cu", "Cu", "Au", "Au"], "positions_angstrom": [[1.248, -0.016, 13.802], [1.2, 4.871, 13.842], [3.639, 9.735, 13.812], [3.642, 4.881, 13.846], [2.433, 7.324, 13.892], [2.439, 2.443, 13.879], [4.868, 7.309, 12.752], [4.882, 2.438, 12.74], [2.435, 6.091, 11.453], [2.44, 1.216, 11.443], [2.437, 8.527, 11.434], [2.436, 3.658, 11.453], [4.874, -0.002, 11.445], [4.871, 4.876, 11.454], [0.001, 7.306, 10.308], [0.003, 2.438, 10.306], [1.218, 0.0, 9.016], [1.218, 4.874, 9.016], [3.656, 0.0, 9.016], [3.656, 4.874, 9.016], [2.437, 7.311, 9.016], [2.437, 2.437, 9.016], [4.874, 7.311, 7.788], [4.874, 2.437, 7.788], [2.437, 6.087, 6.641], [2.437, 1.213, 6.641], [2.437, 8.535, 6.641], [2.437, 3.661, 6.641], [4.874, 9.748, 6.46], [4.874, 4.874, 6.46], [0.002, 7.31, 5.5], [0.002, 2.436, 5.5], [7.074, 3.582, 16.08], [4.906, 7.338, 15.319], [4.875, 4.893, 16.277], [2.447, 10.968, 16.035], [4.636, 2.63, 15.292], [7.339, 8.602, 16.203], [2.48, 6.074, 16.209], [4.906, 9.927, 16.26], [3.727, 4.892, 18.423], [6.227, 9.736, 18.415], [2.562, 7.259, 18.477], [5.065, 2.636, 17.723], [6.209, 4.868, 18.376], [3.768, 9.707, 18.457], [4.999, 7.276, 17.976], [2.631, 2.388, 18.366], [6.222, 6.329, 20.509], [3.785, 11.203, 20.509], [2.567, 3.892, 20.509], [5.004, 8.766, 20.509], [3.785, 6.329, 20.509], [6.222, 11.203, 20.509], [5.004, 3.892, 20.51], [2.567, 8.766, 20.51], [6.222, 3.08, 22.655], [3.785, 7.954, 22.655], [5.004, 5.517, 22.655], [2.567, 10.391, 22.655], [3.785, 3.08, 22.655], [6.222, 7.954, 22.655], [2.567, 5.517, 22.655], [5.004, 10.391, 22.655]]}, "structure_relaxed_by_DFT": {"cell_angstrom": [[4.874, 0.0, 0.0], [0.0, 9.748, 0.0], [0.0, 0.0, 28.155]], "elements": ["Mo", "Mo", "Mo", "Mo", "Si", "Si", "Mo", "Mo", "Mo", "Mo", "Mo", "Mo", "Si", "Si", "Mo", "Mo", "Mo", "Mo", "Mo", "Mo", "Si", "Si", "Mo", "Mo", "Mo", "Mo", "Mo", "Mo", "Si", "Si", "Mo", "Mo", "Cu", "Cu", "Cu", "Cu", "Cu", "Cu", "Au", "Au", "Cu", "Cu", "Cu", "Cu", "Cu", "Cu", "Au", "Au", "Cu", "Cu", "Cu", "Cu", "Cu", "Cu", "Au", "Au", "Cu", "Cu", "Cu", "Cu", "Cu", "Cu", "Au", "Au"], "positions_angstrom": [[1.26, -0.018, 13.771], [1.197, 4.862, 13.81], [3.646, 9.729, 13.78], [3.634, 4.875, 13.811], [2.428, 7.321, 13.856], [2.448, 2.439, 13.843], [4.864, 7.302, 12.747], [4.897, 2.423, 12.741], [2.434, 6.092, 11.438], [2.445, 1.217, 11.432], [2.438, 8.516, 11.422], [2.439, 3.649, 11.442], [4.878, -0.009, 11.428], [4.872, 4.868, 11.439], [-0.002, 7.303, 10.309], [0.002, 2.435, 10.308], [1.218, 0.0, 9.016], [1.218, 4.874, 9.016], [3.656, 0.0, 9.016], [3.656, 4.874, 9.016], [2.437, 7.311, 9.016], [2.437, 2.437, 9.016], [4.874, 7.311, 7.788], [4.874, 2.437, 7.788], [2.437, 6.087, 6.641], [2.437, 1.213, 6.641], [2.437, 8.535, 6.641], [2.437, 3.661, 6.641], [4.874, 9.748, 6.46], [4.874, 4.874, 6.46], [0.002, 7.31, 5.5], [0.002, 2.436, 5.5], [7.041, 3.596, 16.023], [4.911, 7.409, 15.32], [4.886, 4.96, 16.233], [2.474, 10.984, 15.98], [4.55, 2.686, 15.302], [7.363, 8.624, 16.139], [2.486, 6.092, 16.141], [4.93, 9.987, 16.223], [3.725, 4.894, 18.352], [6.22, 9.737, 18.356], [2.549, 7.268, 18.392], [5.058, 2.65, 17.712], [6.214, 4.879, 18.314], [3.759, 9.708, 18.388], [4.986, 7.29, 17.935], [2.621, 2.392, 18.298], [6.217, 6.332, 20.425], [3.78, 11.206, 20.425], [2.561, 3.895, 20.425], [4.998, 8.769, 20.425], [3.78, 6.332, 20.425], [6.217, 11.206, 20.425], [4.998, 3.895, 20.426], [2.561, 8.769, 20.426], [6.217, 3.082, 22.571], [3.78, 7.956, 22.571], [4.998, 5.52, 22.571], [2.561, 10.394, 22.571], [3.78, 3.082, 22.571], [6.217, 7.956, 22.571], [2.561, 5.52, 22.571], [4.998, 10.394, 22.571]]}, "work_of_adhesion_is_capped": "The calculated work to part is larger than the metal's own work of cohesion, so the work of adhesion is the latter. The work to part is the interface's, and a margin of under about 0.1 J/m² doesn't settle which would break first.", "notes_on_the_results": {"warnings": ["The first layer's atoms have moved sideways against one another by 0.8 Å in rms, so that layer has turned or rearranged under the rest of the film, and the results are for that structure. In PET-MAD this placing takes 3.00 J/m² to part, against a median of 2.79 for all 16."]}, "run_times": ["search of a film's placings with PET-MAD (64 atoms): 52 s on 16 vCPUs (Intel Xeon).", "r²SCAN+rVV10 relaxation of a slab, 6 runs (32 to 64 atoms): 51 to 826 s each on 16 vCPUs (AMD EPYC, Intel Xeon)."]}